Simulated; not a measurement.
{"formula": "Li4Eu3Bi4", "space_group": "Immm", "property": "Mössbauer parameters", "of": {"nucleus": "151Eu"}, "method": {"name": "r²SCAN+rVV10", "program": "dft", "known_error": "In our tests its isomer shifts missed 26 measured ones by 1.3 mm/s on average, of a range of 14."}, "notes": ["The parameters are for atoms at rest. Velocities are for the γ ray of 21.54 keV. The coupling is eQVzz, for the ground level's tabulated quadrupole moment Q of +903 mb (Stone, IAEA, INDC(NDS)-0833, 2021). A site's number counts its element's sites in the structure's order.", "The isomer shift is against EuF₃, from the density at the nucleus by a straight line that is fitted to the measured shifts of 26 sites. It spreads the shifts of Eu(II) about half as widely again as they are measured. For Eu(III) it has held only in oxides and a fluoride. Beside Cl and Br, r²SCAN left that ion partly divalent, and its shift 4 mm/s too low. We haven't compared this nucleus's calculated couplings with measured ones.", "Spin–orbit coupling is left out, which can move the gradients at and beside Eu and Bi. In our tests it moved some heavy elements' by next to nothing, and Bi's in Bi₂Se₃ by over half.", "The gradients are those of the magnetic state, whose order, uneven filling of the orbitals or slight distortion can give a site a gradient or an asymmetry that the structure's symmetry forbids.", "In a metal, Eu that is really trivalent or of intermediate valence can come out too nearly divalent, with a shift that is several mm/s too low.", "The remaining notes are on the crystal's structure and ground state.", "r²SCAN puts Eu's filled 4f levels too high, which narrows the gap of a compound of divalent Eu or closes it, and its volume can be 5% too small."], "caution": "The crystal's structure or ground state is in some doubt; see the notes after the results.", "structure": {"cell": {"a": 4.773, "b": 7.599, "c": 15.707}, "sites": [["Li", "8l", 0, 0.3089, 0.3246], ["Eu", "2a", 0, 0, 0], ["Eu", "4j", 0.5, 0, 0.3733], ["Bi", "4h", 0, 0.2066, 0.5], ["Bi", "4i", 0, 0, 0.2154]], "relaxed_in": "r²SCAN+rVV10", "starting_structure": "a calculated one from the Open Quantum Materials Database"}, "values": {"sites": {"Eu1": {"isomer_shift_mm_per_s": -9.6, "quadrupole_coupling_mm_per_s": 4.87, "Vzz_1e21_V_per_m2": 3.88, "asymmetry": 0.74, "Vzz_axis": "along a"}, "Eu2": {"isomer_shift_mm_per_s": -11.0, "quadrupole_coupling_mm_per_s": 9.17, "Vzz_1e21_V_per_m2": 7.29, "asymmetry": 0.11, "Vzz_axis": "along b"}}, "mean_isomer_shift_mm_per_s": -10.5}, "ground_state": {"method": "r²SCAN+rVV10", "program": "dft", "energy_above_hull_meV_per_atom": 0, "magnetic_order": "ferromagnetic", "kind_of_order_is_decided_in_this_method": false}, "notes_on_the_results": {"notes": ["No hyperfine field is given, since in our tests at Eu and Gd its contact part was 3 to 8 times the whole measured field.", "The remaining notes are on the crystal's structure and ground state.", "The magnetic order is undecided, since the lowest states are too close to rank with confidence.", "Spin–orbit coupling takes the ground state's density of states at the Fermi level from 0.34 to 0.50 per eV per atom.", "r²SCAN+rVV10 can choose the wrong magnetic order in a metal."]}, "run_times": {"this_property": ["r²SCAN+rVV10 single point with electric field gradients, 2 runs (11 atoms, spin-polarised): 79 s (384 k-points) and 1.7 min (648 k-points) on 16 vCPUs (Intel Xeon)."]}}